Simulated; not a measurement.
{"formula": "SrAsSe2F", "space_group": "P4/nmm", "property": "relaxed structure and formation energy", "method": {"name": "r²SCAN+rVV10", "program": "dft", "known_error": "On layered crystals in our tests, it missed measured formation enthalpies by 0.08 eV per atom and volumes by 1.9% on average. Its competing phases and elements may have used any of our builds. Put on one zero, their energies agreed within 0.13 meV per atom in nine of ten, but about one magnetic run in fifty ended in another state."}, "notes": ["A learned potential took the relaxation's first steps, and DFT finished it. No distortion of lower symmetry was looked for, except any that an order of spins or orbitals brings, so the crystal may be unstable against one.", "The hull is built from a list of measured and predicted phases of these elements, in the same method. Most of those were relaxed by a learned potential and then loosely by DFT, which in a few left the potential's cell as it was.", "A label such as Se1 counts that element's sites, in the structure's order.", "Our list of phases has no other structure of this formula, so none was compared."], "caution": "Some of these results are doubtful; see the notes after them.", "structure": {"origin_choice": 2, "cell": {"a": 3.935, "c": 14.116}, "sites": [["Sr", "2c", 0.25, 0.25, 0.1041], ["As", "2c", 0.25, 0.25, 0.6311], ["Se", "2c", 0.25, 0.25, 0.3962], ["Se", "2c", 0.25, 0.25, 0.7973], ["F", "2a", 0.75, 0.25, 0]], "relaxed_in": "r²SCAN+rVV10", "before_relaxation": {"source": "a calculated one from the Alexandria database", "space_group": "P4/nmm", "origin_choice": 2, "cell": {"a": 3.979, "c": 14.373}, "sites": [["Sr", "2c", 0.25, 0.25, 0.1044], ["As", "2c", 0.25, 0.25, 0.6294], ["Se", "2c", 0.25, 0.25, 0.3994], ["Se", "2c", 0.25, 0.25, 0.7954], ["F", "2a", 0.75, 0.25, 0]]}}, "values": {"formation_energy_eV_per_atom": -1.773, "energy_above_hull_meV_per_atom": 58, "cohesive_energy_eV_per_atom": 4.03, "band_gap_eV": 0.35, "gap_is_direct": true, "least_direct_gap_eV": 0.35, "density_g_per_cm3": 5.16, "volume_Å3_per_atom": 21.86, "magnetic_order": "none", "dimensions_of_bonding": 2, "is_polar": false, "nearest_neighbours_Å": {"As–Se": 2.35, "Sr–F": 2.46}, "neighbours": {"Sr": "4 F at 2.46 Å and 4 Se at 3.11 Å [SrF₄Se₄ square antiprism]", "As": "5 Se (1 at 2.35 and 4 at 2.81 Å) [AsSe₅ square pyramid]", "Se1": "4 As at 2.81 Å", "Se2": "1 As at 2.35 Å and 4 Sr at 3.11 Å", "F": "4 Sr at 2.46 Å"}, "shortest_distances_of_other_pairs_Å": {"Sr–Sr": 3.94}, "lowest_mixture_of_other_formulas": [{"formula": "As2Se3", "space_group": "P2_1/c", "share_of_atoms": 0.5, "formation_energy_eV_per_atom": -0.137, "structure_is_from": "the Materials Project"}, {"formula": "SrF2", "space_group": "Fm-3m", "share_of_atoms": 0.3, "formation_energy_eV_per_atom": -4.284, "structure_is_from": "the Materials Project"}, {"formula": "SrSe", "space_group": "Fm-3m", "share_of_atoms": 0.2, "formation_energy_eV_per_atom": -2.388, "structure_is_from": "the Materials Project"}], "energy_above_that_mixture_meV_per_atom": 58}, "notes_on_the_results": {"notes": ["With a gap as narrow as this crystal's, r²SCAN+rVV10 can put the wrong valley lowest, as it does in Ge.", "Through its 4 Se and 4 F, Sr shares faces with 4 Sr, edges with 4 Sr, and corners with 4 Sr and 4 As. Through its 5 Se, As shares edges with 4 As, and corners with 4 Sr and 4 As (As–Se–As 164°).", "The strongest bonds, judged by their lengths, form layers, and the shortest contact between those is As–Se at 3.32 Å.", "The formation energy is relative to fcc Sr (ferromagnetic in r²SCAN+rVV10, unlike the real metal; the moments lower that metal by about 8 meV per Sr atom), grey As, trigonal Se and F₂ molecules.", "No moments survive from a start with parallel spins.", "The band gap is direct, at a point near k = (0.48, 0, 0.01). Here k is in the reciprocal axes of the conventional cell.", "In r²SCAN+rVV10, a gap as narrow as this crystal's is often half the real one, or less."]}, "run_times": {"relaxation_and_ground_state": ["The learned potential PET-MAD, first guess at the structure, which DFT may not use (10 atoms): 20 s on 4 vCPUs (AMD EPYC).", "r²SCAN+rVV10 single point (10 atoms, 50 k-points, spin-polarised): 11 s on 4 vCPUs (AMD EPYC).", "r²SCAN+rVV10 relaxation (10 atoms, 100 k-points, 7 steps): 22 s on 4 vCPUs (AMD EPYC).", "r²SCAN+rVV10 relaxation (10 atoms, 196 k-points, 5 steps): 17 s on 16 vCPUs (AMD EPYC).", "r²SCAN+rVV10 single point with band energies (10 atoms, 128 k-points, bands at 72 k-points): 10 s on 16 vCPUs (AMD EPYC).", "r²SCAN+rVV10 single point with band energies, 5 runs (10 atoms, 128 k-points): from 10 s (bands at 16 k-points) to 16 s (bands at 46 k-points) on 4 vCPUs (AMD EPYC), summing to 65 s.", "Together these used 15 vCPU-minutes."]}}